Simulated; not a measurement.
{"formula": "Sr2GaSi", "space_group": "Amm2", "property": "plasma frequency and Fermi velocity", "method": {"name": "r²SCAN", "program": "The DFT code and BoltzTraP2 26.3.1", "known_error": "In our tests on 28 metals, its plasma frequencies missed the measured ones by 13% in the median and were mostly too high, most of all in the magnets Fe and FeSn, at 1.7 and 2.6 times the measured."}, "notes": ["BoltzTraP2 interpolated the bands from 738 irreducible k-points. The sums over the Fermi surface are at 300 K, without spin–orbit coupling. The plasma frequency is Drude's, unscreened. All electrons are taken to have one mean free path λ, which isn't calculated. Correlations that make electrons heavier are left out."], "values": {"plasma_frequency_eV": 2.18, "rms_fermi_velocity_1e5_m_per_s": 3.81, "resistivity_times_mean_free_path_1e-16_ohm_m2": 40.5, "lowest_plasma_frequency_eV": 0.96, "highest_plasma_frequency_eV": 3.18, "resistivity_times_mean_free_path_along_best_axis_1e-16_ohm_m2": 19.6, "resistivity_times_mean_free_path_along_worst_axis_1e-16_ohm_m2": 173}, "structure": {"cell": {"a": 4.228, "b": 4.719, "c": 11.798}, "sites": [["Sr", "2a", 0, 0, 0], ["Sr", "2b", 0.5, 0, 0.2801], ["Ga", "2a", 0, 0, 0.7005], ["Si", "2b", 0.5, 0, 0.5756]], "relaxed_in": "r²SCAN", "starting_structure": "a calculated one from the Materials Project"}, "ground_state": {"method": "r²SCAN", "program": "dft", "energy_above_hull_meV_per_atom": 3, "magnetic_order": "none"}, "notes_on_the_results": {"notes": ["The plasma frequency is 3.18 eV along b, 1.80 along a and 0.96 along c, with a root mean square of 2.18. On their own k-mesh, these sums have 0.37 states per eV and atom at the Fermi level.", "The resistivity times λ is 19.6 × 10⁻¹⁶ Ω m² along b, 57.5 along a and 173 along c, with a harmonic mean of 40.5."]}, "run_times": {"this_property": ["r²SCAN single point with band energies, 4 runs (4 atoms, 432 k-points): from 19 s (bands at 115 k-points) to 62 s (bands at 320 k-points) on 4 vCPUs (AMD EPYC), summing to 2.4 min.", "r²SCAN single point with band energies (4 atoms, 432 k-points, bands at 738 k-points): 16 s on 16 vCPUs (AMD EPYC).", "BoltzTraP2, band interpolation and Boltzmann transport, 3 runs (4 atoms, 3 bands): from 3 s (115 irreducible k-points) to 6 s (738 irreducible k-points) on 4 vCPUs (AMD EPYC), summing to 14 s.", "Together these used 15 vCPU-minutes."]}}